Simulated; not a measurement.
{"series": "dissociative adsorption, as the site's atoms change (reaction: PH₃(g) → PH₂* + H*; crystal: Si₀.₅Ge₀.₅; face: (001)-2×1; cover of the other sites: none; site: the two atoms of one dimer; strain: that of growth on Si)", "what_changes": "the site's atoms", "about": "These values are gathered from the members' own records, and the series may have further members that aren't given here. A pair of members is compared in the methods that have both. The methods disagree on it if two put it in opposite orders, each by more than any stated margin, and it's otherwise too close to tell if one is within that margin. Signs are counted likewise. A percentage is null where the mean size is within the margin. Agreement between methods doesn't show that they're right.", "quantities": [{"quantity": "the barrier from the lowest earlier minimum on the surface to the saddle, in eV", "methods_and_checks": ["Plane-wave PAW DFT on slabs in the DFT code, with no zero-point terms. A learned potential proposed the structures, r²SCAN+rVV10 converged them, and any other method is a single point on those. This sort of step missed our check against measurements. Against 3 measured activation energies of hydrides' and HCl's sticking on Si(001) and Ge(001), with zero-point terms added and the lowest of our mechanisms for each, r²SCAN+rVV10 was off by 0.33 eV on average (98% of their mean size), and too low in each. On the same structures the error was 0.26 eV (77%) in HSE06-D3(BJ), 0.21 eV (62%) in rev-vdW-DF2, 0.19 eV (57%) in RPBE. An apparent activation energy of sticking is only a rough measure of the saddle's energy from the gas. RPBE has no dispersion term, so can put a state that dispersion binds, as it does a large adsorbed molecule, far too high. The methods' agreement is therefore also counted without it."], "members": [{"member": "at the two atoms of one dimer (bare Ge and bare Ge)", "note": "Its own record lists a doubt.", "r²SCAN+rVV10": 1.21, "HSE06-D3(BJ)": 1.36, "rev-vdW-DF2": 1.25, "RPBE": 1.22}, {"member": "at the two atoms of one dimer (bare Si and bare Ge)", "r²SCAN+rVV10": 0.86, "HSE06-D3(BJ)": 0.97, "rev-vdW-DF2": 0.87, "RPBE": 0.87}, {"member": "at the two atoms of one dimer (bare Si and bare Si)", "r²SCAN+rVV10": 0.88, "HSE06-D3(BJ)": 0.97, "rev-vdW-DF2": 0.87, "RPBE": 0.83}], "agreement": {"margin": 0.03, "all methods but RPBE": {"on_each_member's_sign": {"agree": 3, "disagree": 0}, "on_each_pair's_order": {"agree": 2, "disagree": 0, "too_close_to_tell": 1}}, "all methods": {"on_each_member's_sign": {"agree": 3, "disagree": 0}, "on_each_pair's_order": {"agree": 2, "disagree": 0, "too_close_to_tell": 1}}, "HSE06-D3(BJ) against r²SCAN+rVV10": {"on_each_member's_sign": {"agree": 3, "disagree": 0}, "on_each_pair's_order": {"agree": 2, "disagree": 0, "too_close_to_tell": 1}, "mean_difference": 0.117, "mean_absolute_difference_as_percent_of_the_mean_size": 11.9, "mean_absolute_difference_in_changes_between_members_as_percent_of_their_mean_size": 17.1}, "rev-vdW-DF2 against r²SCAN+rVV10": {"on_each_member's_sign": {"agree": 3, "disagree": 0}, "on_each_pair's_order": {"agree": 2, "disagree": 0, "too_close_to_tell": 1}, "mean_difference": 0.0133, "mean_absolute_difference_as_percent_of_the_mean_size": 2.0, "mean_absolute_difference_in_changes_between_members_as_percent_of_their_mean_size": 14.3}, "RPBE against r²SCAN+rVV10": {"on_each_member's_sign": {"agree": 3, "disagree": 0}, "on_each_pair's_order": {"agree": 2, "disagree": 0, "too_close_to_tell": 1}, "mean_difference": -0.01, "mean_absolute_difference_as_percent_of_the_mean_size": 2.4, "mean_absolute_difference_in_changes_between_members_as_percent_of_their_mean_size": 17.1}}}, {"quantity": "the largest rise on the whole way from the reactants to the products, any desorption included, in eV", "methods_and_checks": ["Plane-wave PAW DFT on slabs in the DFT code, with no zero-point terms. A learned potential proposed the structures, r²SCAN+rVV10 converged them, and any other method is a single point on those. This sort of step missed our check against measurements. Against 3 measured activation energies of hydrides' and HCl's sticking on Si(001) and Ge(001), with zero-point terms added and the lowest of our mechanisms for each, r²SCAN+rVV10 was off by 0.33 eV on average (98% of their mean size), and too low in each. On the same structures the error was 0.26 eV (77%) in HSE06-D3(BJ), 0.21 eV (62%) in rev-vdW-DF2, 0.19 eV (57%) in RPBE. An apparent activation energy of sticking is only a rough measure of the saddle's energy from the gas. RPBE has no dispersion term, so can put a state that dispersion binds, as it does a large adsorbed molecule, far too high. The methods' agreement is therefore also counted without it."], "members": [{"member": "at the two atoms of one dimer (bare Ge and bare Ge)", "note": "Its own record lists a doubt.", "r²SCAN+rVV10": 1.21, "HSE06-D3(BJ)": 1.36, "rev-vdW-DF2": 1.25, "RPBE": 1.22}, {"member": "at the two atoms of one dimer (bare Si and bare Ge)", "r²SCAN+rVV10": 0.86, "HSE06-D3(BJ)": 0.97, "rev-vdW-DF2": 0.87, "RPBE": 0.87}, {"member": "at the two atoms of one dimer (bare Si and bare Si)", "r²SCAN+rVV10": 0.88, "HSE06-D3(BJ)": 0.97, "rev-vdW-DF2": 0.87, "RPBE": 0.83}], "agreement": {"margin": 0.03, "all methods but RPBE": {"on_each_member's_sign": {"agree": 3, "disagree": 0}, "on_each_pair's_order": {"agree": 2, "disagree": 0, "too_close_to_tell": 1}}, "all methods": {"on_each_member's_sign": {"agree": 3, "disagree": 0}, "on_each_pair's_order": {"agree": 2, "disagree": 0, "too_close_to_tell": 1}}, "HSE06-D3(BJ) against r²SCAN+rVV10": {"on_each_member's_sign": {"agree": 3, "disagree": 0}, "on_each_pair's_order": {"agree": 2, "disagree": 0, "too_close_to_tell": 1}, "mean_difference": 0.117, "mean_absolute_difference_as_percent_of_the_mean_size": 11.9, "mean_absolute_difference_in_changes_between_members_as_percent_of_their_mean_size": 17.1}, "rev-vdW-DF2 against r²SCAN+rVV10": {"on_each_member's_sign": {"agree": 3, "disagree": 0}, "on_each_pair's_order": {"agree": 2, "disagree": 0, "too_close_to_tell": 1}, "mean_difference": 0.0133, "mean_absolute_difference_as_percent_of_the_mean_size": 2.0, "mean_absolute_difference_in_changes_between_members_as_percent_of_their_mean_size": 14.3}, "RPBE against r²SCAN+rVV10": {"on_each_member's_sign": {"agree": 3, "disagree": 0}, "on_each_pair's_order": {"agree": 2, "disagree": 0, "too_close_to_tell": 1}, "mean_difference": -0.01, "mean_absolute_difference_as_percent_of_the_mean_size": 2.4, "mean_absolute_difference_in_changes_between_members_as_percent_of_their_mean_size": 17.1}}}, {"quantity": "the saddle's energy from the gas, in eV", "methods_and_checks": ["Plane-wave PAW DFT on slabs in the DFT code, with no zero-point terms. A learned potential proposed the structures, r²SCAN+rVV10 converged them, and any other method is a single point on those. This sort of step missed our check against measurements. Against 3 measured activation energies of hydrides' and HCl's sticking on Si(001) and Ge(001), with zero-point terms added and the lowest of our mechanisms for each, r²SCAN+rVV10 was off by 0.33 eV on average (98% of their mean size), and too low in each. On the same structures the error was 0.26 eV (77%) in HSE06-D3(BJ), 0.21 eV (62%) in rev-vdW-DF2, 0.19 eV (57%) in RPBE. An apparent activation energy of sticking is only a rough measure of the saddle's energy from the gas. RPBE has no dispersion term, so can put a state that dispersion binds, as it does a large adsorbed molecule, far too high. The methods' agreement is therefore also counted without it."], "members": [{"member": "at the two atoms of one dimer (bare Ge and bare Ge)", "note": "Its own record lists a doubt.", "r²SCAN+rVV10": -0.13, "HSE06-D3(BJ)": -0.11, "rev-vdW-DF2": 0.11, "RPBE": 0.54}, {"member": "at the two atoms of one dimer (bare Si and bare Ge)", "r²SCAN+rVV10": -0.41, "HSE06-D3(BJ)": -0.4, "rev-vdW-DF2": -0.19, "RPBE": 0.23}, {"member": "at the two atoms of one dimer (bare Si and bare Si)", "r²SCAN+rVV10": -0.5, "HSE06-D3(BJ)": -0.53, "rev-vdW-DF2": -0.31, "RPBE": 0.1}], "agreement": {"margin": 0.03, "all methods but RPBE": {"on_each_member's_sign": {"agree": 2, "disagree": 1}, "on_each_pair's_order": {"agree": 3, "disagree": 0}}, "all methods": {"on_each_member's_sign": {"agree": 0, "disagree": 3}, "on_each_pair's_order": {"agree": 3, "disagree": 0}}, "HSE06-D3(BJ) against r²SCAN+rVV10": {"on_each_member's_sign": {"agree": 3, "disagree": 0}, "on_each_pair's_order": {"agree": 3, "disagree": 0}, "mean_difference": 0.0, "mean_absolute_difference_as_percent_of_the_mean_size": 5.8, "mean_absolute_difference_in_changes_between_members_as_percent_of_their_mean_size": 13.5}, "rev-vdW-DF2 against r²SCAN+rVV10": {"on_each_member's_sign": {"agree": 2, "disagree": 1}, "on_each_pair's_order": {"agree": 3, "disagree": 0}, "mean_difference": 0.217, "mean_absolute_difference_as_percent_of_the_mean_size": 62.5, "mean_absolute_difference_in_changes_between_members_as_percent_of_their_mean_size": 13.5}, "RPBE against r²SCAN+rVV10": {"on_each_member's_sign": {"agree": 0, "disagree": 3}, "on_each_pair's_order": {"agree": 3, "disagree": 0}, "mean_difference": 0.637, "mean_absolute_difference_as_percent_of_the_mean_size": 183.7, "mean_absolute_difference_in_changes_between_members_as_percent_of_their_mean_size": 18.9}}}, {"quantity": "the adsorption energy, in eV", "methods_and_checks": ["Plane-wave PAW DFT on slabs in the DFT code, with no zero-point terms. A learned potential proposed the structures, r²SCAN+rVV10 converged them, and any other method is a single point on those. This sort of step missed our check against measurements. Against 3 measured activation energies of hydrides' and HCl's sticking on Si(001) and Ge(001), with zero-point terms added and the lowest of our mechanisms for each, r²SCAN+rVV10 was off by 0.33 eV on average (98% of their mean size), and too low in each. On the same structures the error was 0.26 eV (77%) in HSE06-D3(BJ), 0.21 eV (62%) in rev-vdW-DF2, 0.19 eV (57%) in RPBE. An apparent activation energy of sticking is only a rough measure of the saddle's energy from the gas. RPBE has no dispersion term, so can put a state that dispersion binds, as it does a large adsorbed molecule, far too high. The methods' agreement is therefore also counted without it."], "members": [{"member": "at the two atoms of one dimer (bare Ge and bare Ge)", "note": "Its own record lists a doubt.", "r²SCAN+rVV10": -1.34, "HSE06-D3(BJ)": -1.47, "rev-vdW-DF2": -1.15, "RPBE": -0.68}, {"member": "at the two atoms of one dimer (bare Si and bare Ge)", "r²SCAN+rVV10": -1.27, "HSE06-D3(BJ)": -1.37, "rev-vdW-DF2": -1.06, "RPBE": -0.64}, {"member": "at the two atoms of one dimer (bare Si and bare Si)", "r²SCAN+rVV10": -1.38, "HSE06-D3(BJ)": -1.5, "rev-vdW-DF2": -1.18, "RPBE": -0.73}], "agreement": {"margin": 0.03, "all methods but RPBE": {"on_each_member's_sign": {"agree": 3, "disagree": 0}, "on_each_pair's_order": {"agree": 2, "disagree": 0, "too_close_to_tell": 1}}, "all methods": {"on_each_member's_sign": {"agree": 3, "disagree": 0}, "on_each_pair's_order": {"agree": 2, "disagree": 0, "too_close_to_tell": 1}}, "HSE06-D3(BJ) against r²SCAN+rVV10": {"on_each_member's_sign": {"agree": 3, "disagree": 0}, "on_each_pair's_order": {"agree": 2, "disagree": 0, "too_close_to_tell": 1}, "mean_difference": -0.117, "mean_absolute_difference_as_percent_of_the_mean_size": 8.8, "mean_absolute_difference_in_changes_between_members_as_percent_of_their_mean_size": 27.3}, "rev-vdW-DF2 against r²SCAN+rVV10": {"on_each_member's_sign": {"agree": 3, "disagree": 0}, "on_each_pair's_order": {"agree": 2, "disagree": 0, "too_close_to_tell": 1}, "mean_difference": 0.2, "mean_absolute_difference_as_percent_of_the_mean_size": 15.0, "mean_absolute_difference_in_changes_between_members_as_percent_of_their_mean_size": 18.2}, "RPBE against r²SCAN+rVV10": {"on_each_member's_sign": {"agree": 3, "disagree": 0}, "on_each_pair's_order": {"agree": 3, "disagree": 0}, "mean_difference": 0.647, "mean_absolute_difference_as_percent_of_the_mean_size": 48.6, "mean_absolute_difference_in_changes_between_members_as_percent_of_their_mean_size": 27.3}}}, {"quantity": "the reaction energy, in eV", "methods_and_checks": ["Plane-wave PAW DFT on slabs in the DFT code, with no zero-point terms. A learned potential proposed the structures, r²SCAN+rVV10 converged them, and any other method is a single point on those. This sort of step missed our check against measurements. Against 3 measured activation energies of hydrides' and HCl's sticking on Si(001) and Ge(001), with zero-point terms added and the lowest of our mechanisms for each, r²SCAN+rVV10 was off by 0.33 eV on average (98% of their mean size), and too low in each. On the same structures the error was 0.26 eV (77%) in HSE06-D3(BJ), 0.21 eV (62%) in rev-vdW-DF2, 0.19 eV (57%) in RPBE. An apparent activation energy of sticking is only a rough measure of the saddle's energy from the gas. RPBE has no dispersion term, so can put a state that dispersion binds, as it does a large adsorbed molecule, far too high. The methods' agreement is therefore also counted without it."], "members": [{"member": "at the two atoms of one dimer (bare Ge and bare Ge)", "note": "Its own record lists a doubt.", "r²SCAN+rVV10": -1.56, "HSE06-D3(BJ)": -1.61, "rev-vdW-DF2": -1.2, "RPBE": -0.8}, {"member": "at the two atoms of one dimer (bare Si and bare Ge)", "r²SCAN+rVV10": -1.85, "HSE06-D3(BJ)": -1.89, "rev-vdW-DF2": -1.49, "RPBE": -1.11}, {"member": "at the two atoms of one dimer (bare Si and bare Si)", "r²SCAN+rVV10": -2.3, "HSE06-D3(BJ)": -2.33, "rev-vdW-DF2": -2.01, "RPBE": -1.61}], "agreement": {"margin": 0.03, "all methods but RPBE": {"on_each_member's_sign": {"agree": 3, "disagree": 0}, "on_each_pair's_order": {"agree": 3, "disagree": 0}}, "all methods": {"on_each_member's_sign": {"agree": 3, "disagree": 0}, "on_each_pair's_order": {"agree": 3, "disagree": 0}}, "HSE06-D3(BJ) against r²SCAN+rVV10": {"on_each_member's_sign": {"agree": 3, "disagree": 0}, "on_each_pair's_order": {"agree": 3, "disagree": 0}, "mean_difference": -0.04, "mean_absolute_difference_as_percent_of_the_mean_size": 2.1, "mean_absolute_difference_in_changes_between_members_as_percent_of_their_mean_size": 2.7}, "rev-vdW-DF2 against r²SCAN+rVV10": {"on_each_member's_sign": {"agree": 3, "disagree": 0}, "on_each_pair's_order": {"agree": 3, "disagree": 0}, "mean_difference": 0.337, "mean_absolute_difference_as_percent_of_the_mean_size": 17.7, "mean_absolute_difference_in_changes_between_members_as_percent_of_their_mean_size": 9.5}, "RPBE against r²SCAN+rVV10": {"on_each_member's_sign": {"agree": 3, "disagree": 0}, "on_each_pair's_order": {"agree": 3, "disagree": 0}, "mean_difference": 0.73, "mean_absolute_difference_as_percent_of_the_mean_size": 38.4, "mean_absolute_difference_in_changes_between_members_as_percent_of_their_mean_size": 9.5}}}]}